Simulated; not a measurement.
{"material": "amorphous SiO₂/largely crystalline HfO₂ with an oxide layer of Na", "family": "dipole layers between amorphous silica and largely crystalline hafnia", "design": {"dopant": "Na", "codopant": null, "share": 50}, "added_cations_1e14_per_cm2": {"Na": 7.26}, "method": "Learned potentials made this structure. NEP89 quenched the two films, and PET-MAD relaxed them, and then, with every mass set to 25 u, melted the middle of the stack at 5000 K, held it at 3200 K for 4.5 ps, cooled it to 1400 K in 9 ps and then to 100 K, and relaxed it. r²SCAN at 500 eV (PAW, Γ point, dipole correction) then relaxed it for up to 12 steps, towards 0.12 eV/Å. Atoms tagged 0 stayed where the potentials put them, and those tagged 2 moved as one body. The undoped stacks' and crystalline oxides' values were calculated beforehand in the DFT code, with the same PAW files. A threshold shift is the vacuum step of a blank, which is the same stack with a layer of HfO₂, less this stack's.", "check_against_measurements": "This method missed its check: for six elements, differences between mean shifts were 0.32 V off, where 0.25 was allowed and predicting no change gives 0.44. That supports a large change's direction, and not its size. The other quantities are unchecked. No measured shift was compared for Na.", "limits": "There is no silicon channel, gate metal or fixed charge, and the layer was put at the interface by hand. The potentials have no explicit long-range electrostatics. PET-MAD's energies favour large dipoles more than r²SCAN's do, so it probably exaggerates differences between layers. The slab's free faces can set its gap. The melt's height is fixed by an assumed volume for each oxide, which the added thickness mostly repeats.", "note": "This is one small glass. Its step scatters from glass to glass by 0.6 to 1.2 V, depending on the layer, so only the mean of many is a prediction. A state's shares are as the DFT code divides it among the atoms, and another division would give other shares.", "zero_of_the_shifts": "The blank only adds HfO₂ to HfO₂, which should shift nothing, yet its vacuum step lies 0.26 ± 0.05 V from that of the stack with no layer, for an unknown cause. So the zero of these shifts is unsure by about that much, and those from the blank were mostly more negative than the measured ones.", "threshold_shift_of_all_cells_V": {"mean": -1.595, "standard_error": 0.097, "cells": 127, "mean_from_the_stack_with_no_layer": -1.33}, "r2SCAN": {"vacuum_step_hafnia_less_silica_eV": -1.283, "slab_gap_eV": 3.949, "highest_filled_state_shares": {"O": 0.94, "Si": 0.05, "Hf": 0.0, "Na": 0.01}, "lowest_empty_state_shares": {"O": 0.51, "Si": 0.12, "Hf": 0.23, "Na": 0.14}, "threshold_shift_V": -0.72, "largest_force_left_eV_per_angstrom": 0.102, "dopants": {"Na": {"effective_coordination_number": 3.78, "oxygen_bond_angstrom": 2.37, "share_of_its_oxygens_on_Si": 0.72, "share_of_its_oxygens_on_Hf": 0.4}}, "Si_O_Si_bridges": 43, "oxygens_on_one_Si": 10, "O_O_bonds": 0}, "structure_from_the_learned_potentials": {"cell_angstrom": [10.5, 10.5, 29.0], "elements": "O O Si O Si Si Si O O O O Si O O O O O O O Si O Si O Si O Si Si O O Si O Si O O O O O Si O O Si O Si Si O O Si O O O O Si Si O O O Si O Si O O O O O O O O Si O Si Si O Hf O O Hf O Hf O O Hf O Hf O O O O O Hf Hf O O Hf O O O O Hf O O Hf O O O O O O O Hf Hf O O O O Hf O Hf O Hf Hf O O Hf Hf Hf O O Hf O O Hf O Hf O O O O Hf O Hf O O O O Na O O Na Na Na Na Na Na O O Na", "tags": "011100011011011010010101011011011011110001000101111110110001100010011101221111111222212112211211212112111122122121222221122211212222211122112121111111111111", "positions_angstrom": [[1.367, 3.552, 9.319], [2.619, 2.464, 11.41], [8.33, 5.855, 10.72], [6.767, 5.792, 11.195], [2.68, 0.043, 7.524], [1.785, 3.06, 7.823], [7.221, 2.867, 6.208], [6.754, 0.384, 11.612], [9.355, 7.202, 11.007], [1.906, 1.447, 7.756], [1.465, 2.955, 13.847], [5.518, 3.17, 13.135], [5.672, 4.278, 8.911], [0.077, 10.296, 14.425], [2.334, 8.937, 14.503], [3.459, 10.0, 8.87], [1.922, 5.911, 16.574], [0.466, 3.497, 6.898], [2.461, 7.602, 8.85], [3.246, 5.848, 15.622], [6.526, 1.433, 5.807], [1.329, 9.756, 13.541], [8.234, 2.994, 7.56], [7.869, 0.211, 10.437], [9.153, 5.465, 6.83], [7.379, 0.992, 13.012], [2.592, 2.119, 13.003], [6.089, 9.77, 7.041], [9.067, 9.888, 11.158], [9.053, 9.816, 14.962], [8.081, 5.749, 9.148], [10.172, 8.74, 10.999], [1.326, 4.69, 11.894], [5.876, 3.805, 6.421], [2.639, 5.387, 14.144], [8.902, 4.388, 11.227], [6.183, 1.742, 13.743], [1.377, 3.36, 10.91], [10.291, 7.312, 8.143], [7.688, 7.738, 7.618], [4.943, 3.433, 7.731], [2.257, 0.528, 13.062], [8.811, 6.591, 7.951], [9.366, 3.856, 6.678], [3.839, 0.305, 6.376], [3.76, 8.426, 10.974], [5.399, 0.698, 6.773], [4.191, 5.422, 10.917], [8.455, 2.207, 12.688], [5.758, 3.332, 11.505], [3.939, 7.319, 15.641], [1.277, 4.607, 13.596], [9.014, 2.738, 11.25], [5.242, 8.067, 8.831], [8.352, 1.744, 10.128], [6.135, 4.325, 13.992], [3.756, 8.474, 9.402], [8.5, 3.417, 5.288], [6.584, 8.789, 8.208], [3.996, 2.66, 13.534], [10.426, 5.091, 14.228], [1.533, 9.385, 7.227], [3.312, 3.668, 7.521], [7.314, 9.8, 9.257], [4.975, 8.827, 13.792], [0.505, 9.265, 9.62], [5.182, 1.82, 7.963], [3.949, 8.839, 14.993], [0.085, 2.446, 11.23], [5.514, 4.692, 10.555], [1.046, 8.33, 8.406], [0.718, 8.834, 12.277], [8.356, 9.594, 22.177], [4.858, 0.53, 23.704], [6.714, 6.462, 17.952], [1.355, 0.113, 18.498], [1.3, 9.318, 20.106], [5.018, 5.145, 18.195], [8.336, 9.297, 19.954], [4.885, 9.303, 19.941], [10.114, 2.653, 19.57], [10.103, 5.462, 21.896], [1.351, 4.343, 22.181], [3.106, 0.206, 21.893], [3.104, 5.454, 21.887], [10.162, 9.33, 18.095], [10.106, 0.211, 21.885], [6.699, 3.935, 17.989], [1.192, 5.238, 18.314], [6.605, 6.93, 23.278], [1.353, 0.528, 23.706], [1.466, 6.823, 19.531], [4.782, 0.006, 18.084], [1.351, 2.97, 23.656], [9.963, 6.51, 18.005], [3.027, 1.294, 17.964], [4.85, 2.972, 23.659], [8.348, 5.331, 18.497], [3.103, 2.928, 21.699], [6.668, 9.236, 17.96], [6.562, 2.556, 19.533], [8.352, 5.782, 23.712], [6.486, 1.241, 17.864], [1.384, 1.533, 19.942], [8.318, 6.784, 19.9], [8.351, 1.52, 19.646], [10.104, 8.185, 21.699], [6.604, 8.183, 21.695], [6.603, 7.952, 19.483], [10.105, 6.932, 23.284], [4.855, 5.78, 23.701], [2.929, 9.248, 18.121], [10.106, 2.935, 21.698], [1.209, 4.063, 20.052], [3.106, 6.927, 23.274], [3.105, 8.18, 21.69], [10.106, 1.678, 23.279], [6.606, 0.211, 21.888], [6.606, 1.676, 23.283], [3.124, 2.66, 19.582], [8.677, 0.341, 16.162], [8.356, 0.529, 23.705], [1.355, 9.594, 22.177], [3.105, 1.677, 23.284], [10.059, 7.959, 19.539], [4.984, 4.045, 19.994], [8.354, 8.224, 23.651], [3.09, 8.039, 19.643], [4.854, 8.222, 23.649], [8.357, 2.97, 23.653], [4.854, 4.339, 22.18], [6.606, 5.458, 21.889], [8.355, 4.346, 22.183], [10.292, 1.342, 17.976], [3.059, 4.259, 18.349], [4.639, 6.806, 19.302], [1.357, 8.222, 23.65], [4.856, 9.593, 22.177], [4.816, 1.505, 19.722], [8.358, 0.092, 18.15], [1.357, 5.781, 23.707], [4.473, 9.89, 16.141], [6.6, 2.932, 21.702], [8.368, 4.046, 20.054], [2.428, 6.606, 11.22], [8.027, 10.272, 13.77], [10.032, 4.007, 17.997], [8.268, 4.824, 13.719], [10.319, 2.13, 15.778], [4.522, 10.183, 12.071], [5.124, 7.127, 12.287], [5.862, 2.883, 15.927], [0.04, 6.948, 15.666], [8.868, 8.285, 15.25], [4.415, 4.931, 16.274], [6.62, 8.26, 15.746]]}, "structure_after_r2SCAN": {"cell_angstrom": [10.5, 10.5, 29.0], "elements": "O O Si O Si Si Si O O O O Si O O O O O O O Si O Si O Si O Si Si O O Si O Si O O O O O Si O O Si O Si Si O O Si O O O O Si Si O O O Si O Si O O O O O O O O Si O Si Si O Hf O O Hf O Hf O O Hf O Hf O O O O O Hf Hf O O Hf O O O O Hf O O Hf O O O O O O O Hf Hf O O O O Hf O Hf O Hf Hf O O Hf Hf Hf O O Hf O O Hf O Hf O O O O Hf O Hf O O O O Na O O Na Na Na Na Na Na O O Na", "tags": "011100011011011010010101011011011011110001000101111110110001100010011101221111111222212112211211212112111122122121222221122211212222211122112121111111111111", "positions_angstrom": [[1.367, 3.552, 9.319], [2.42, 2.291, 11.44], [8.24, 5.892, 10.72], [6.668, 5.791, 11.163], [2.68, 0.043, 7.524], [1.785, 3.06, 7.823], [7.221, 2.867, 6.208], [6.642, 0.389, 11.547], [9.219, 7.272, 10.972], [1.906, 1.447, 7.756], [1.252, 2.894, 13.821], [5.334, 3.127, 13.14], [5.672, 4.278, 8.911], [-0.176, 10.005, 14.541], [2.096, 8.668, 14.436], [3.459, 10.0, 8.87], [1.575, 5.602, 16.577], [0.466, 3.497, 6.898], [2.461, 7.602, 8.85], [2.902, 5.617, 15.624], [6.526, 1.433, 5.807], [1.105, 9.618, 13.602], [8.234, 2.994, 7.56], [7.795, 0.272, 10.403], [9.153, 5.465, 6.83], [7.256, 0.987, 12.946], [2.387, 2.017, 13.048], [6.089, 9.77, 7.041], [9.048, 10.007, 11.094], [8.724, 9.487, 14.839], [8.081, 5.749, 9.148], [10.077, 8.785, 10.956], [1.208, 4.616, 11.848], [5.876, 3.805, 6.421], [2.365, 5.318, 14.101], [8.795, 4.426, 11.251], [6.039, 1.685, 13.701], [1.269, 3.28, 10.89], [10.291, 7.312, 8.143], [7.688, 7.738, 7.618], [4.943, 3.433, 7.731], [2.023, 0.443, 13.255], [8.811, 6.591, 7.951], [9.366, 3.856, 6.678], [3.839, 0.305, 6.376], [3.742, 8.406, 10.973], [5.399, 0.698, 6.773], [4.086, 5.388, 10.85], [8.317, 2.215, 12.658], [5.622, 3.327, 11.522], [3.634, 7.064, 15.724], [1.034, 4.528, 13.53], [8.872, 2.782, 11.227], [5.242, 8.067, 8.831], [8.174, 1.828, 10.092], [5.907, 4.275, 14.033], [3.756, 8.474, 9.402], [8.5, 3.417, 5.288], [6.584, 8.789, 8.208], [3.823, 2.549, 13.53], [10.166, 5.02, 14.104], [1.533, 9.385, 7.227], [3.312, 3.668, 7.521], [7.314, 9.8, 9.257], [4.774, 8.51, 13.869], [0.505, 9.265, 9.62], [5.182, 1.82, 7.963], [3.668, 8.548, 14.996], [-0.077, 2.43, 11.137], [5.432, 4.678, 10.543], [1.046, 8.33, 8.406], [0.566, 8.816, 12.258], [7.873, 8.958, 22.08], [4.375, -0.107, 23.607], [6.26, 5.877, 17.871], [0.885, -0.474, 18.43], [0.828, 8.695, 20.002], [4.556, 4.57, 18.115], [7.866, 8.68, 19.854], [4.409, 8.688, 19.873], [9.646, 2.059, 19.476], [9.621, 4.826, 21.799], [0.869, 3.706, 22.084], [2.623, -0.43, 21.796], [2.622, 4.817, 21.789], [9.698, 8.71, 17.986], [9.623, -0.425, 21.788], [6.217, 3.344, 17.899], [0.748, 4.661, 18.173], [6.123, 6.293, 23.181], [0.871, -0.108, 23.608], [0.998, 6.208, 19.429], [4.318, -0.536, 18.075], [0.869, 2.334, 23.558], [9.492, 5.921, 17.886], [2.521, 0.729, 17.914], [4.368, 2.335, 23.562], [7.886, 4.737, 18.399], [2.621, 2.291, 21.602], [6.187, 8.64, 17.876], [6.098, 1.97, 19.455], [7.87, 5.145, 23.614], [6.047, 0.658, 17.835], [0.898, 0.925, 19.886], [7.86, 6.17, 19.808], [7.888, 0.921, 19.591], [9.622, 7.548, 21.601], [6.122, 7.547, 21.598], [6.13, 7.347, 19.39], [9.623, 6.296, 23.186], [4.372, 5.144, 23.603], [2.489, 8.674, 18.034], [9.623, 2.299, 21.6], [0.757, 3.466, 19.923], [2.623, 6.29, 23.177], [2.622, 7.543, 21.593], [9.624, 1.042, 23.182], [6.124, -0.426, 21.79], [6.123, 1.04, 23.186], [2.625, 2.088, 19.481], [8.21, -0.191, 16.128], [7.874, -0.108, 23.608], [0.872, 8.957, 22.08], [2.623, 1.04, 23.186], [9.596, 7.345, 19.435], [4.477, 3.44, 19.9], [7.872, 7.587, 23.554], [2.616, 7.438, 19.541], [4.372, 7.585, 23.551], [7.874, 2.334, 23.556], [4.372, 3.702, 22.083], [6.123, 4.822, 21.792], [7.873, 3.709, 22.086], [9.818, 0.738, 17.923], [2.591, 3.649, 18.176], [4.17, 6.209, 19.22], [0.875, 7.586, 23.552], [4.374, 8.956, 22.08], [4.333, 0.923, 19.648], [7.877, -0.499, 18.098], [0.874, 5.144, 23.61], [4.053, 9.674, 16.099], [6.117, 2.295, 21.605], [7.899, 3.438, 19.947], [2.334, 6.58, 11.194], [7.908, 10.238, 13.642], [9.586, 3.406, 17.86], [8.003, 4.913, 13.697], [9.888, 1.697, 15.839], [4.477, 10.039, 12.239], [4.986, 6.998, 12.271], [5.46, 2.33, 15.869], [-0.308, 6.723, 15.679], [8.503, 7.931, 14.882], [4.003, 4.577, 16.191], [6.301, 7.641, 15.677]]}, "run_times": ["melt and quench of 2 cells with the learned potential PET-MAD, 64 runs (156 atoms): 2,113 to 5,849 s each on 4 vCPUs (AMD EPYC, Intel Xeon).", "r²SCAN relaxation, 127 runs (156 atoms): 108 to 734 s each on 16 vCPUs (AMD EPYC, Intel Xeon).", "HSE06 single point, 4 runs (156 atoms): 373 to 751 s each on 16 vCPUs (AMD EPYC, Intel Xeon)."]}